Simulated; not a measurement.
{"formula": "Ti2Pd4Pt", "space_group": "C2/m", "property": "relaxed structure and formation energy", "method": {"name": "r²SCAN", "program": "dft", "known_error": "On alloys and other crystals with few anions or none in our tests, it missed measured formation enthalpies by 0.05 eV per atom and volumes by 1.5% on average. Its competing phases and elements may have used any of our builds. Put on one zero, their energies agreed within 0.13 meV per atom in nine of ten, but about one magnetic run in fifty ended in another state."}, "notes": ["A learned potential took the relaxation's first steps, and DFT finished it. No distortion of lower symmetry was looked for, except any that an order of spins or orbitals brings, so the crystal may be unstable against one.", "The values with spin–orbit coupling rest on a further run, with no atom moved. All the others leave it out.", "The hull is built from a list of measured and predicted phases of these elements, in the same method. Most of those were relaxed by a learned potential and then loosely by DFT, which in a few left the potential's cell as it was.", "In our tests the cohesive energies of 22 transition metals missed by 0.4 eV per atom on average, and a compound carries its elements' errors in proportion.", "The states at the Fermi level are averaged over about 0.1 eV.", "A label such as Pd1 counts that element's sites, in the structure's order.", "The formation energy is relative to ω-Ti (lower in r²SCAN than its usual form), fcc Pd (ferromagnetic in r²SCAN, unlike the real metal; the moments lower that metal by about 10 meV per Pd atom) and fcc Pt.", "Our list of phases has no other structure of this formula, so none was compared."], "values": {"formation_energy_eV_per_atom": -0.69, "energy_above_hull_meV_per_atom": 54, "cohesive_energy_eV_per_atom": 5.18, "band_gap_eV": 0.0, "states_at_fermi_level_per_eV_per_atom": 0.43, "unenhanced_sommerfeld_coefficient_mJ_per_K2_per_mol_of_atoms": 1.01, "density_g_per_cm3": 11.34, "volume_Å3_per_atom": 14.99, "magnetic_order": "none", "formation_energy_with_spin_orbit_eV_per_atom": -0.681, "band_gap_with_spin_orbit_eV": 0.0, "states_at_fermi_level_with_spin_orbit_per_eV_per_atom": 0.44, "dimensions_of_bonding": 3, "is_polar": false, "nearest_neighbours_Å": {"Ti–Pd": 2.69, "Ti–Pt": 2.69, "Pd–Pd": 2.71}, "neighbours": {"Ti": "2 Pt at 2.69 Å, 9 Pd at 2.69 to 2.88 Å and 1 Ti at 3.00 Å [cuboctahedron]", "Pd1": "6 Pd at 2.71 to 2.85 Å, 5 Ti (2 at 2.75, 2 at 2.78 and 1 at 2.88 Å) and 1 Pt at 2.78 Å [cuboctahedron]", "Pd2": "4 Ti (2 at 2.69, 1 at 2.75 and 1 at 2.84 Å), 5 Pd (2 at 2.73, 2 at 2.75 and 1 at 2.83 Å) and 3 Pt (2 at 2.78 and 1 at 2.79 Å) [cuboctahedron]", "Pt": "4 Ti at 2.69 Å and 8 Pd (6 at 2.78 and 2 at 2.79 Å) [cuboctahedron]"}, "shortest_distances_of_other_pairs_Å": {"Pt–Pt": 3.78}, "lowest_mixture_of_other_formulas": [{"formula": "TiPd3", "space_group": "P6_3/mmc", "share_of_atoms": 0.762, "formation_energy_eV_per_atom": -0.658, "structure_is_from": "the Materials Project"}, {"formula": "Ti3Pt5", "space_group": "Ibam", "share_of_atoms": 0.191, "formation_energy_eV_per_atom": -1.021, "structure_is_from": "the Materials Project"}, {"formula": "TiPt", "space_group": "P2_1/m", "share_of_atoms": 0.048, "formation_energy_eV_per_atom": -1.005, "structure_is_by_analogy": true}], "energy_above_that_mixture_meV_per_atom": 54}, "structure": {"cell": {"a": 8.954, "b": 3.775, "c": 6.264, "beta": 97.6}, "sites": [["Ti", "4i", 0.4245, 0, 0.2716], ["Pd", "4i", 0.1355, 0, 0.426], ["Pd", "4i", 0.282, 0, 0.8549], ["Pt", "2a", 0, 0, 0]], "relaxed_in": "r²SCAN", "before_relaxation": {"source": "a calculated one from the Alexandria database", "space_group": "C2/m", "cell": {"a": 9.007, "b": 3.825, "c": 6.291, "beta": 97.61}, "sites": [["Ti", "4i", 0.4248, 0, 0.2716], ["Pd", "4i", 0.1358, 0, 0.4264], ["Pd", "4i", 0.2827, 0, 0.8552], ["Pt", "2a", 0, 0, 0]]}}, "notes_on_the_results": {"notes": ["No lower state came from starting with parallel or opposed spins."]}, "run_times": {"relaxation_and_ground_state": ["The learned potential PET-MAD, first guess at the structure, which DFT may not use (7 atoms): 16 s on 4 vCPUs (AMD EPYC).", "r²SCAN single point, 8 runs (7 atoms): from 13 s (360 k-points, light settings) to 30 s (320 k-points, spin-polarised, light settings) on 4 vCPUs, summing to 2.6 min.", "r²SCAN single point, 5 runs: from 10 s (7 atoms, 864 k-points) to 21 s (14 atoms, 192 k-points, spin-polarised, light settings) on 16 vCPUs (AMD EPYC), summing to 74 s.", "r²SCAN relaxation (7 atoms, 360 k-points, 6 steps): 13 s on 16 vCPUs (AMD EPYC).", "r²SCAN single point with band energies (7 atoms, 480 k-points, bands at 543 k-points): 12 s on 16 vCPUs (AMD EPYC).", "r²SCAN single point with density of states (7 atoms, 240 k-points, 1,920-point k-mesh for the density of states): 10 s on 16 vCPUs (AMD EPYC).", "r²SCAN+SOC single point with density of states (7 atoms, 240 k-points, 1,920-point k-mesh for the density of states): 48 s on 16 vCPUs (AMD EPYC).", "Together these used 53 vCPU-minutes."]}}